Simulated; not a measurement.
{"formula": "ZrVSn", "space_group": "P4/nmm", "property": "relaxed structure and formation energy", "method": {"name": "r²SCAN", "program": "dft", "known_error": "On magnetic metals in our tests, it missed measured formation enthalpies by 0.08 eV per atom and volumes by 2% on average. Its competing phases and elements may have used any of our builds. Put on one zero, their energies agreed within 0.13 meV per atom in nine of ten, but about one magnetic run in fifty ended in another state."}, "notes": ["A learned potential took the relaxation's first steps, and DFT finished it. No distortion of lower symmetry was looked for, except any that an order of spins or orbitals brings, so the crystal may be unstable against one.", "The values with spin–orbit coupling rest on a further run, with no atom moved and the spins started along c. All the others leave it out.", "The hull is built from a list of measured and predicted phases of these elements, in the same method. Most of those were relaxed by a learned potential and then loosely by DFT, which in a few left the potential's cell as it was.", "In our tests the cohesive energies of 22 transition metals missed by 0.4 eV per atom on average, and a compound carries its elements' errors in proportion.", "The states at the Fermi level are averaged over about 0.1 eV.", "The formation energy is relative to ω-Zr (lower in r²SCAN than its usual form), bcc V and grey Sn.", "r²SCAN puts grey tin, the reference for Sn, about 0.1 eV per atom too far below white tin, the metal (against the real difference in Mehl et al., arXiv:2010.07168). So a metal's formation energy can be about 0.1 eV too high for each Sn atom, as our fit to measured intermetallics also finds, with a wide scatter. That changes its energy above the hull only where elemental Sn is a competing phase.", "r²SCAN's large moments on V made several metals' volumes over 5% too large in our tests."], "caution": "Some of these results are doubtful; see the notes after them.", "values": {"formation_energy_eV_per_atom": -0.386, "energy_above_hull_meV_per_atom": 64, "cohesive_energy_eV_per_atom": 4.93, "band_gap_eV": 0.0, "states_at_fermi_level_per_eV_per_atom": 0.5, "unenhanced_sommerfeld_coefficient_mJ_per_K2_per_mol_of_atoms": 1.17, "density_g_per_cm3": 7.22, "volume_Å3_per_atom": 20.01, "magnetic_order": "antiferromagnetic", "kind_of_order_is_decided_in_this_method": true, "net_moment_μB_per_formula_unit": 0.0, "formation_energy_with_spin_orbit_eV_per_atom": -0.388, "band_gap_with_spin_orbit_eV": 0.0, "states_at_fermi_level_with_spin_orbit_per_eV_per_atom": 0.5, "dimensions_of_bonding": 3, "is_polar": false, "nearest_neighbours_Å": {"V–Sn": 2.78, "Zr–Sn": 2.92}, "neighbours": {"Zr": "5 Sn (4 at 2.92 and 1 at 2.96 Å), 4 V at 3.45 Å and 4 Zr at 3.48 Å", "V": "4 Sn at 2.78 Å, 4 V at 2.78 Å and 4 Zr at 3.45 Å", "Sn": "4 V at 2.78 Å and 5 Zr (4 at 2.92 and 1 at 2.96 Å)"}, "shortest_distances_of_other_pairs_Å": {"Sn–Sn": 3.94}, "lowest_mixture_of_other_formulas": [{"formula": "ZrV2Sn", "space_group": "Fm-3m", "share_of_atoms": 0.5, "formation_energy_eV_per_atom": -0.37, "structure_is_from": "our own calculations"}, {"formula": "Zr5Sn4", "space_group": "P6_3/mcm", "share_of_atoms": 0.375, "formation_energy_eV_per_atom": -0.65, "structure_is_from": "the Materials Project"}, {"formula": "V2Sn", "space_group": "I4/mmm", "share_of_atoms": 0.125, "formation_energy_eV_per_atom": -0.17, "structure_is_from": "OQMD"}], "energy_above_that_mixture_meV_per_atom": 64}, "structure": {"origin_choice": 2, "cell": {"a": 3.936, "c": 7.749}, "sites": [["Zr", "2c", 0.25, 0.25, 0.3652], ["V", "2a", 0.75, 0.25, 0], ["Sn", "2c", 0.25, 0.25, 0.7473]], "relaxed_in": "r²SCAN", "before_relaxation": {"source": "a calculated one from the Alexandria database", "space_group": "P4/nmm", "origin_choice": 2, "cell": {"a": 3.905, "c": 7.768}, "sites": [["Zr", "2c", 0.25, 0.25, 0.3651], ["V", "2a", 0.75, 0.25, 0], ["Sn", "2c", 0.25, 0.25, 0.7506]]}}, "notes_on_the_results": {"notes": ["Another structure of this formula, one built by analogy with a form of ZrVGe, in space group I4/mmm, lies 11 meV per atom below the crystal. That structure has a formation energy of −0.397 eV per atom and 20.2 Å³ per atom, and is listed with 6 atoms in its primitive cell. On its own mesh of k-points, that structure's gap is zero in r²SCAN.", "The relaxed crystal is itself among the listed phases, one built by analogy with a form of ZrVSi.", "Only some starts reach its moments, and DFT often gives such a metal moments that the real one lacks, so this one's may not be real."]}, "run_times": {"relaxation_and_ground_state": ["The learned potential PET-OMat, first guess at the structure, which DFT may not use (6 atoms): 8 s on 4 vCPUs (Intel Xeon).", "r²SCAN single point, 13 runs: from 7 s (6 atoms, 64 k-points, spin-polarised) to 40 s (12 atoms, 196 k-points, spin-polarised, light settings) on 4 vCPUs (Intel Xeon), summing to 3.2 min.", "r²SCAN single point, 6 runs (spin-polarised): from 10 s (12 atoms, 200 k-points, light settings) to 20 s (12 atoms, 392 k-points) on 16 vCPUs, summing to 87 s.", "r²SCAN relaxation, 2 runs (6 atoms): 13 s (294 k-points, 7 steps) and 14 s (384 k-points, 5 steps) on 4 vCPUs (Intel Xeon).", "r²SCAN relaxation (12 atoms, 196 k-points, spin-polarised, 6 steps): 19 s on 16 vCPUs (AMD EPYC).", "r²SCAN single point with band energies (12 atoms, 392 k-points, bands at 111 k-points, spin-polarised): 49 s on 16 vCPUs (Intel Xeon).", "r²SCAN single point with density of states (12 atoms, 98 k-points, 784-point k-mesh for the density of states, spin-polarised): 14 s on 16 vCPUs (AMD EPYC).", "r²SCAN+SOC single point with density of states (12 atoms, 98 k-points, 784-point k-mesh for the density of states): 38 s on 16 vCPUs (AMD EPYC).", "Together these used 70 vCPU-minutes."]}}